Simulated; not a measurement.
{"formula": "Sc6InAs2Se3", "space_group": "C2/m", "property": "Bader charges", "method": {"name": "r²SCAN, with Bader's analysis of the density", "program": "our DFT code", "known_error": "In our tests on over 100 crystals, our DFT code's and VASP's mean charges of an element differed by 0.01 e in the median, and by about 0.3 e at most, in perchlorates, where our DFT code's match a calculation with all the electrons."}, "notes": ["Sites are numbered by element in the order of the structure's list, and are given only where an element's atoms differ by 0.05 e or more.", "A Bader charge is not an oxidation state: in a salt it's usually smaller, and in an alloy it also counts how the atoms share the space.", "Our own script averages the atoms' charges, and gives any maximum of the density on a bond between two like atoms of a non-metal or metalloid to those atoms.", "Electrons between the atoms, as in an electride, count as an atom's unless the density has a maximum there."], "structure": {"cell": {"a": 17.155, "b": 3.849, "c": 7.959, "beta": 103.79}, "sites": [["Sc", "4i", 0.1697, 0, 0.0944], ["Sc", "4i", 0.1722, 0, 0.5751], ["Sc", "4i", 0.4979, 0, 0.7372], ["In", "2a", 0, 0, 0], ["As", "4i", 0.3333, 0, 0.6657], ["Se", "2c", 0, 0, 0.5], ["Se", "4i", 0.3329, 0, 0.1696]], "relaxed_in": "r²SCAN", "starting_structure": "a calculated one from the Alexandria database"}, "values": {"mean_charges_e": {"Sc": 1.6, "In": -1.58, "As": -1.82, "Se": -1.47}, "charges_of_unlike_sites_e": {"Sc1": 1.61, "Sc2": 1.65, "Sc3": 1.55}, "mean_basin_volumes_Å3": {"Sc": 11.6, "In": 33.9, "As": 30.5, "Se": 30.2}}, "ground_state": {"method": "r²SCAN", "program": "our DFT code", "energy_above_hull_meV_per_atom": 71, "magnetic_order": "none"}, "run_times": {"this_property": ["Our DFT code, r²SCAN single point with Bader charges (12 atoms, 405 k-points): 21 s on 16 vCPUs (AMD EPYC)."]}}